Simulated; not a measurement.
{"formula": "MnFe2Ge2", "space_group": "Pmma", "property": "relaxed structure and formation energy", "method": {"name": "r²SCAN", "program": "dft", "known_error": "On magnetic metals in our tests, it missed measured formation enthalpies by 0.08 eV per atom and volumes by 2% on average. Its competing phases and elements may have used one too. Put on one zero, their energies agreed within 0.13 meV per atom in nine of ten, but about one magnetic run in fifty ended in another state."}, "notes": ["A learned potential took the relaxation's first steps, and DFT finished it. No distortion of lower symmetry was looked for, except any that an order of spins or orbitals brings, so the crystal may be unstable against one.", "The hull is built from a list of measured and predicted phases of these elements, in the same method. Most of those were relaxed by a learned potential and then loosely by DFT, which in a few left the potential's cell as it was.", "In our tests the cohesive energies of 22 transition metals missed by 0.4 eV per atom on average, and a compound carries its elements' errors in proportion.", "The states at the Fermi level are averaged over about 0.1 eV.", "A label such as Fe1 counts that element's sites, in the structure's order.", "The formation energy is relative to antiferromagnetic δ-Mn (lower in r²SCAN than its usual form), ferromagnetic bcc Fe and diamond Ge.", "Our list of phases has no other structure of this formula, so none was compared.", "r²SCAN puts the magnetic metals Cr, Fe and Co too low in energy beside many of their compounds, so one that has been made can seem unstable, most of all where that element is among its competing phases. In our tests, the formation energies of CoSb, Co₂P, Zr₂Co, HfCo₂, FeGe, FeSi and Cr₃Si lay about 0.1 to 0.2 eV per atom above measured ones, but those of Pt's alloys with Cr or Fe (CrPt₃, FePt, FePt₃ and Fe₃Pt) lay about as far below.", "r²SCAN can give a metal moments that are too large, or that the real one lacks, and can choose the wrong order."], "caution": "Some of these results are doubtful; see the notes after them.", "values": {"formation_energy_eV_per_atom": -0.049, "energy_above_hull_meV_per_atom": 65, "cohesive_energy_eV_per_atom": 4.11, "band_gap_eV": 0.0, "states_at_fermi_level_per_eV_per_atom": 0.45, "unenhanced_sommerfeld_coefficient_mJ_per_K2_per_mol_of_atoms": 1.05, "density_g_per_cm3": 7.36, "volume_Å3_per_atom": 14.08, "magnetic_order": "antiferromagnetic", "kind_of_order_is_decided_in_this_method": true, "net_moment_μB_per_formula_unit": 0.0, "dimensions_of_bonding": 3, "is_polar": false, "nearest_neighbours_Å": {"Fe–Ge": 2.41, "Fe–Fe": 2.51, "Mn–Mn": 2.58}, "neighbours": {"Mn": "2 Mn at 2.58 Å, 6 Ge (4 at 2.68 and 2 at 2.87 Å) and 4 Fe at 2.69 Å", "Fe1": "4 Fe (2 at 2.51 and 2 at 2.58 Å) and 6 Ge at 2.53 Å", "Fe2": "5 Ge (2 at 2.41, 1 at 2.45 and 2 at 2.58 Å), 2 Fe at 2.51 Å and 4 Mn at 2.69 Å", "Ge1": "6 Fe (2 at 2.41 and 4 at 2.53 Å) and 2 Mn at 2.87 Å", "Ge2": "5 Fe (1 at 2.45, 2 at 2.53 and 2 at 2.58 Å) and 4 Mn at 2.68 Å"}, "shortest_distances_of_other_pairs_Å": {"Ge–Ge": 3.07}, "lowest_mixture_of_other_formulas": [{"formula": "MnFeGe", "space_group": "Pnma", "share_of_atoms": 0.6, "formation_energy_eV_per_atom": -0.157, "structure_is_by_analogy": true}, {"formula": "Fe3Ge", "space_group": "Pm-3m", "share_of_atoms": 0.267, "formation_energy_eV_per_atom": -0.075, "structure_is_from": "the Materials Project"}, {"formula": "Ge", "share_of_atoms": 0.133}], "energy_above_that_mixture_meV_per_atom": 65}, "structure": {"cell": {"a": 5.166, "b": 4.023, "c": 6.776}, "sites": [["Mn", "2a", 0, 0, 0], ["Fe", "2d", 0, 0.5, 0.5], ["Fe", "2f", 0.25, 0.5, 0.1817], ["Ge", "2e", 0.25, 0, 0.3779], ["Ge", "2f", 0.25, 0.5, 0.8206]], "relaxed_in": "r²SCAN", "before_relaxation": {"source": "a calculated one from the Alexandria database", "space_group": "Pmma", "cell": {"a": 5.029, "b": 3.912, "c": 6.788}, "sites": [["Mn", "2a", 0, 0, 0], ["Fe", "2d", 0, 0.5, 0.5], ["Fe", "2f", 0.25, 0.5, 0.1658], ["Ge", "2e", 0.25, 0, 0.375], ["Ge", "2f", 0.25, 0.5, 0.8115]]}}, "notes_on_the_results": {"notes": ["The relaxed crystal is itself among the listed phases, one from Alexandria.", "In its magnetic order, a distortion shifts atoms by up to 0.08 Å, which is averaged out in the structure that is given."]}, "run_times": {"relaxation_and_ground_state": ["The learned potential PET-OMat, first guess at the structure, which DFT may not use (10 atoms): 8 s on 4 vCPUs (AMD EPYC).", "r²SCAN single point, 27 runs (spin-polarised): from 9 s (10 atoms, 280 k-points, light settings) to 1.9 min (20 atoms, 150 k-points, light settings) on 4 vCPUs, summing to 20 min.", "r²SCAN single point, 7 runs (spin-polarised, light settings): from 8 s (10 atoms, 320 k-points) to 76 s (20 atoms, 160 k-points) on 16 vCPUs, summing to 2.6 min.", "r²SCAN single point (20 atoms, 320 k-points, spin-polarised): 4 s on one H100 GPU.", "r²SCAN relaxation, 2 runs (10 atoms, 280 k-points, spin-polarised): 37 s (9 steps) and 64 s (10 steps) on 4 vCPUs.", "r²SCAN relaxation, 3 runs (spin-polarised): from 4 s (10 atoms, 630 k-points, 5 steps) to 5 s (20 atoms, 144 k-points, 7 steps) on one H100 GPU, summing to 14 s.", "r²SCAN relaxation, 2 runs (20 atoms, 144 k-points, spin-polarised): 40 s (9 steps) and 40 s (8 steps) on 16 vCPUs (AMD EPYC).", "r²SCAN single point with band energies (20 atoms, 320 k-points, bands at 170 k-points, spin-polarised): 6 s on one H100 GPU.", "Together these used 2.5 vCPU-hours and 25 s of an H100."]}}